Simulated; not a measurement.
{"formula": "BAs", "space_group": "F-43m", "property": "point defect", "of": {"defect": "As vacancy"}, "method": {"name": "DD-RSH-CAM supercell at one k-point, with the atoms relaxed from where r²SCAN left them after a search in PBEsol, and corrected for its size, with r²SCAN's changes of energy in a larger supercell of 128 atoms", "program": "VASP 6.6.1, with our DFT code for the band gap and the permittivities, our DFT code for the step to the valence-band top, and pydefect 0.10.1 for the correction", "known_error": "Seven anion vacancies' levels were 0.2 eV from measured ones on average; those tests had no larger supercell and no relaxation in the hybrid. Any check of this hybrid's levels against measurement, here or in the notes, used r²SCAN's step from the supercell's highest filled level to the valence-band top. None was repeated with the hybrid's own step, which is used here. That step is calculated in our DFT code, and is taken to be the same in VASP."}, "notes": ["The remaining notes are on the crystal's structure and ground state.", "The gap in r²SCAN is typically 20 to 30% too narrow, by our tests."], "caution": "Some of these results are doubtful; see the notes after them.", "values": {"host_band_gap_eV": 1.8, "stable_charges": [0, -1, -2], "transition_levels": [{"charges": "0/-1", "above_valence_band_eV": 0.7, "below_conduction_band_eV": 1.09}, {"charges": "-1/-2", "above_valence_band_eV": 1.12, "below_conduction_band_eV": 0.68}]}, "structure": {"cell": {"a": 4.784}, "sites": [["B", "4a", 0, 0, 0], ["As", "4c", 0.25, 0.25, 0.25]], "relaxed_in": "r²SCAN", "starting_structure": "a measured one from the Crystallography Open Database"}, "ground_state": {"method": "r²SCAN", "program": "our DFT code", "energy_above_hull_meV_per_atom": 19, "magnetic_order": "none"}, "notes_on_the_results": {"notes": ["Charges from +3 to −3 were calculated, in a supercell of 54 atoms whose images lie 10.1 Å apart. There, at one mean-value k-point, away from Γ, VASP relaxed 21 defect structures with PBEsol, and then, with r²SCAN, the best at each charge that the defect held. A relaxation stops, often at its first step in the second functional, once it is predicted to gain under 4 meV more in the first or 8 meV in the second, and that gain is counted. One that runs out of steps may have up to 50 meV left. The size correction (after Kumagai and Oba) uses a static permittivity of 9.4.", "VASP then relaxed the perfect cell and five of the defect's structures in DD-RSH-CAM, on the same lattice. The perfect cell's atoms hardly moved. The valence-band top is the perfect cell's highest level, moved by DD-RSH-CAM's own step from its k-point to the true top, and the gap of 1.8 eV is DD-RSH-CAM's by our DFT code. The step from the perfect cell's highest filled level to the valence-band top is 0.37 eV, by two DD-RSH-CAM runs in our DFT code on r²SCAN's structures: the perfect supercell at its one k-point, and the crystal's own cell on a k-mesh. Having only one k-point shifts that level, usually downwards through the exact exchange, and counting the step from it cancels that error. DD-RSH-CAM's share of exact exchange falls from 100% at short range to 11% at long range, which is the inverse of the crystal's electronic permittivity, and is half way between at 0.4 Å.", "With r²SCAN, VASP also relaxed the states that are stable or nearly so in a larger supercell, of 128 atoms whose images lie 13.5 Å apart, and corrected them likewise. That changed their energies by −0.25 eV at 0, +0.23 eV at −1, +0.31 eV at −2 and +0.40 eV at −3. DD-RSH-CAM wasn't run in that cell, and its energies at those charges are given the same changes.", "As the Fermi level rises through the gap, the defect's charge goes from 0 to −1, then −2. (0/−1) lies 0.70 eV above the valence-band top and 1.09 eV below the conduction-band bottom. (−1/−2) lies 1.12 eV above the valence-band top and 0.68 eV below the conduction-band bottom. No positive state was found to be stable in the gap.", "Counting from the valence-band top, the study from r²SCAN's energies, in HSE06's gap of 1.8 eV, has (0/−1) shallow, about 0.074 eV from the valence-band top by a hydrogen-like model; (−1/−2) at 1.15 eV; (−2/−3) at 1.80 eV. That puts (−1/−2) 0.68 eV and (−2/−3) 0.04 eV below HSE06's conduction-band bottom. Not all of that study's levels are settled.", "At a charge of 0, with one unpaired electron and 62% of the atoms' spin on two As, one B atom nearby moves 2.5 Å, into the empty site, and then has 3 B at 1.77 Å. At a charge of −1, one B atom nearby moves 2.5 Å, into the empty site, and then has 3 B at 1.75 to 1.78 Å. At a charge of −2, with one unpaired electron and 48% of the atoms' spin on two As, one B atom nearby moves 2.5 Å, into the empty site, and then has 3 B at 1.76 Å.", "The defect's own relaxation in DD-RSH-CAM gained 0.01 eV at +1, 0.05 eV at 0, 0.01 eV at −1, 0.00 eV at −2 and 0.01 eV at −3.", "No figures are given for its capture of an electron at a charge of 0, since the larger supercell changed the energies of the two charges very unequally, but the atoms' relaxation between them was calculated only in the smaller one.", "At a charge of 0, −1 and −2 it has in effect become B on As's site beside a vacancy of B. No barrier to that change was calculated, so a plain vacancy may persist, with other levels. Only the nearest neighbours are listed, so longer bonds may be left out."]}, "run_times": {"this_property": ["Our DFT code, r²SCAN DFPT permittivity and Born charges with their ground state (2 atoms, 7×7×7 k-mesh, 7×7×7 k-mesh for the density and further k-points of its own for the field's response): 8 s on 4 vCPUs (Intel Xeon Platinum 8488C).", "Our DFT code, RPA@r²SCAN dielectric matrix at one q-point with its ground state (2 atoms, 16 k-points, 246 empty bands, 150 eV screening cutoff): 2 s on 4 vCPUs (AMD EPYC).", "Our DFT code, DD-RSH-CAM single point (2 atoms, 8×8×8 k-mesh): 5 s on 16 vCPUs (AMD EPYC).", "Our DFT code, DD-RSH-CAM's screened stand-in single point with band energies (2 atoms, 8×8×8 k-mesh, bands at 2 k-points): 12 s on 16 vCPUs (AMD EPYC).", "Our DFT code, r²SCAN single point (2 atoms, 7×7×7 k-mesh): 3 s on 4 vCPUs (AMD EPYC).", "Our DFT code, HSE06 single point with band energies (2 atoms, 8×8×8 k-mesh, bands at 2 k-points): 8 s on 16 vCPUs (AMD EPYC).", "Our DFT code, r²SCAN single point with band energies (2 atoms, 9×9×9 k-mesh, bands at 4 k-points): 4 s on 4 vCPUs (AMD EPYC).", "Our DFT code, r²SCAN DFPT Γ-point phonons, permittivity and Born charges with their ground state (2 atoms, 7×7×7 k-mesh, 7×7×7 k-mesh for the density and further k-points of its own for the field's response): 9 s on 4 vCPUs (AMD EPYC).", "pydefect, finite-size charge corrections, 31 runs: 2 to 3 s each on 4 vCPUs (Intel Xeon), summing to 63 s.", "Our DFT code, DD-RSH-CAM single point of the perfect supercell for the step to the valence-band top (54 atoms, 1 k-point): 8 s on 16 vCPUs (Intel Xeon).", "Our DFT code, DD-RSH-CAM single point with band edges for the step to the valence-band top (2 atoms, 891 k-points): 5 s on 16 vCPUs (Intel Xeon).", "Its runs, timed or not, include those on the perfect crystal, and the semilocal search for the defect's structures."]}}